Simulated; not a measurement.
{"film": "amorphous In–Zn oxide (In:Zn = 1:1)", "defect": "an oxygen vacancy", "series": "Oxygen vacancies in amorphous In–Zn oxide (In:Zn = 1:1), from site to site", "method": "Plane-wave PAW DFT in our DFT code, at the one k-point (¼, ¼, ¼) and at the film's own fixed lattice. r²SCAN found the structures, with the middle of a smooth cutoff at 330 eV in the searches and then at 540 eV. HSE06, DD-PBE0 and HISS are single points at those structures, at 510 eV. DD-PBE0 has 1/ε∞ = 0.248 of exact exchange, by the film's calculated ε∞, and HISS is a double range-separated hybrid. An even number of electrons was relaxed without spin, and then tested for a lower magnetic state in r²SCAN, but in the hybrids only at saddles with a narrow gap. \"HSE06, relaxed\" is no single point, but has each structure converged again in HSE06. At each charge DFT relaxed starting structures about the site, and for a full shell that stayed there a learned potential proposed more. The lowest form at the site was taken, which needn't be the lowest in the cell. Where hops were searched, it then settled, step by step, into any lower minimum that it reaches with its electrons kept, either over less than 0.2 eV or, if that minimum is no hop away, by a way no higher than its lowest hop. Values are for the settled form unless they say otherwise. A vacancy lies at that O site of the perfect film which is left over when all O are matched to those by the least movement, so it can move while trapped electrons stay on some of the same metals. An ionised one often settles at another site, and its main level then includes that move. Annealing, which wasn't done, would let an ionised one find lower sites and the glass close up further about it, and so raise its levels. A formation energy has the Fermi level at the conduction edge, counts O from ½O₂ and H from ½H₂ at rest, and has Kumagai and Oba's correction for a charge's images. A level (q/q′) is the Fermi level at which those charges tie. Levels are counted from the same method's conduction edge in the perfect cell, with its atoms at rest, so a negative one is in the gap and a positive one in the band. That edge is at Γ, from a 2×2×2 mesh. Electrons that spread over more than a quarter of the atoms are the band's, and give no value. Atoms' shares and charges, lengths and harmonic wavenumbers are r²SCAN's. A free energy adds the ideal gas and three modes for each atom that comes or goes, and no other change in the film's vibrations or edges. To see whether the glass itself had relaxed, each full shell's form was undone, with any missing O put back in the best of up to 25 holes. A form one hop away wasn't, and may include such a gain. It's the end of one of the lowest few hops, and others may end lower. In, Ga and Zn count as bonded to O within 2.65, 2.35 and 2.5 Å, and to H within 2.45, 2.2 and 2.25. A bond to O is broken or made if it passes that by 0.15 Å on both sides. Coordinates are in Å from the O, the vacant site, the H or the middle of two H.", "film's_making": "The film is modelled by 7 cubic, periodic and stoichiometric cells of 162 atoms, with no surface and no hydrogen of their own. A learned potential cooled each from a melt, at 10 K/ps from 1,900 to 700 K, at no pressure. 5 more of this film's cells were dropped for beginning to crystallise. r²SCAN relaxed the cells to zero pressure, though a cube keeps a shear stress of about 1 GPa, and aged them: it put a vacancy (neutral, and +2) or a proton at each O, or a hydride beside each metal atom, relaxed, undid that and relaxed again, and kept any form that was over 0.04 eV lower with no O–O or metal–metal bond. A wider search can still find lower ones. A sputtered or ALD film isn't made so, and its structure may differ.", "known_errors": "At 34 sites r²SCAN's search was repeated with twice the effort and another seed. Of their 60 forms, 49 kept their energy within 0.05 eV. Seven came out lower, by up to 0.4 eV (about 30% of r²SCAN's gap), and four higher, by up to 0.75. Forms in five compositions were relaxed again in cells eight times as large, in r²SCAN at the lower cutoff and with no new search. Some bare vacancies then gave their electrons to the band, and fell by 0.4 to 1.5 eV (30% of r²SCAN's gap or more), so the small cell can hold forms that a film wouldn't. They were all three neutral ones whose filled level lay within 0.3 eV of the conduction edge, three of 13 from there to 0.7, and seven of nine at +1 within 0.6, but none of 13 deeper forms. With electrons kept at the defect, 39 levels moved by 0.05 eV (root mean square; 4% of that gap), and 81 formation energies by 0.06, but 20 others, in which more than five atoms move over 0.5 Å, by 0.18 (15%). At the same structures, 16 r²SCAN levels differed in VASP by 0.04 eV, and 40 formation energies by 0.07 (root mean squares; 3 and 5% of the gap). From each method's conduction edge, 29 levels lay on average 0.57 eV higher in r²SCAN than in the RPA with G₀W₀'s edge, and 0.40 higher in HSE06 (19 and 14% of G₀W₀'s gap). DD-PBE0's and HISS's differed from the RPA's by 2 and 5% of it (root mean squares), though their gaps are 17% wider. Where the ionised vacancy barely stays at its site, how far it settles depends on the search. ", "lab_check": "We found no measured thermodynamic level or formation energy of this defect in an amorphous film, so those and their trends with composition are unchecked. In crystalline ZnO, each method makes the vacancy deep, with no stable +1 charge, as is observed. Its filled level's depth there was 32% (1.0 eV) less than its absorption peak's energy in HSE06, which misses our bar of 0.8 eV, and 9 to 11% less in DD-PBE0 and HISS. With no bar set, 53 neutral vacancies' filled levels in amorphous InGaZnO₄ were compared with the mean optical depths of states in two sorts of transistor, which were put down to vacancies only by comparison with DFT. On average HSE06's were 17 and 31% too shallow, DD-PBE0's 36 and 13% too deep, and HISS's within 15%. HSE06's gap of amorphous InGaZnO₄ is 21% under measured ones, and DD-PBE0's and HISS's are 8 to 9% over.", "cell": {"atoms": "In36 Zn36 O90", "side_Å": 12.77, "film's_density_g/cm³": 6.32}, "site": "cell 2, site 108 (In3), an O that was chosen at random, apart from its cell's others", "that_O_in_the_perfect_film": {"its_metals_(and_how_many_O_each_has)": "In at 2.02 Å (4 O), In at 2.04 Å (5 O), In at 2.27 Å (6 O)", "Bader_charge_e": -1.26, "electron's_potential_energy_over_the_mean_at_O_eV": -0.1, "atoms_within_3.5_Å_xyz": "O 0.00 0.00 0.00; In 0.41 0.06 1.97; In -1.68 0.98 -0.63; In 1.34 -1.17 -1.42; O 1.99 0.85 -1.86; O -2.13 -1.12 -1.53; Zn 2.22 1.89 -0.20; O 2.58 -1.43 0.27; O 2.25 1.14 1.67; O -0.70 2.40 -1.88; O -1.57 -2.39 1.39; O 0.20 -0.69 -3.25; Zn 0.44 1.32 -3.10; O 0.40 -3.13 -1.30"}, "cell's_gap_eV": {"r²SCAN": 0.89, "HSE06": 2.0, "DD-PBE0": 2.66, "HISS": 2.88, "HSE06, relaxed": 2.04}, "calculated_static_permittivity_in_the_correction": 14.6, "charges": [{"charge": "+2", "starting_structures": "28, of which 8 went to another place or bonding", "film's_change": {"furthest_move": "O by 1.78 Å", "move_over_0.5_Å": "3 O, 3 Zn and 1 In", "bonds_broken": "3 In–O and 4 Zn–O", "bonds_made": "3 In–O and 3 Zn–O"}, "atoms_within_3.5_Å_xyz": "In 0.44 -0.42 1.78; O -0.60 1.31 1.41; In -1.73 1.21 -0.36; O 1.55 -1.46 0.40; O -1.92 -0.90 -1.33; In 1.44 -1.43 -1.64; O 1.87 0.71 -1.82; Zn 2.27 1.80 -0.20; O -1.38 -2.16 1.40; O 2.16 1.05 1.69; O -0.72 2.41 -1.79; Zn 0.27 1.20 -3.06; O 0.21 -0.82 -3.28; In -1.70 -2.91 -0.65", "formation_energy_eV": {"r²SCAN": 2.41, "HSE06": 2.48, "DD-PBE0": 3.08, "HISS": 3.45, "HSE06, relaxed": 2.55}, "of_which_the_images'_correction_in_r²SCAN_eV": 0.31, "a_lower_form_one_hop_away": {"hop": "the vacancy moves", "barrier_in_r²SCAN_eV": 0.92, "formation_energy_eV": {"r²SCAN": 2.14, "HSE06": 2.31, "DD-PBE0": 2.91, "HISS": 3.33, "HSE06, relaxed": 2.4}}}, {"charge": "+1", "starting_structures": "3, of which 1 gave electrons to the conduction band", "trapped_electrons": {"of_the_highest_filled_level": "In with 3 O has 13% (and gains 0.40 e), In with 4 O has 10% (and gains 0.32 e)", "closest_of_those_metals": "In–In at 3.13 Å, against 3.46 in the perfect film"}, "film's_change": {"furthest_move": "Zn by 0.57 Å", "move_over_0.5_Å": "1 Zn", "bonds_broken": "1 Zn–O", "bonds_made": "1 Zn–O"}, "trapped_electrons'_Kohn–Sham_level_eV": {"r²SCAN": -1.16, "HSE06": -1.92, "DD-PBE0": -2.58, "HISS": -2.65, "HSE06, relaxed": -1.83}, "formation_energy_eV": {"r²SCAN": 3.11, "HSE06": 3.2, "DD-PBE0": 3.52, "HISS": 4.04, "HSE06, relaxed": 3.21}, "of_which_the_images'_correction_in_r²SCAN_eV": 0.11}, {"charge": "0", "starting_structures": "34, of which 9 gave electrons to the conduction band", "trapped_electrons": {"of_the_highest_filled_level": "In with 3 O has 12% (and gains 0.59 e), In with 4 O has 10% (and gains 0.50 e)", "closest_of_those_metals": "In–In at 2.83 Å, against 3.46 in the perfect film"}, "film's_change": {"furthest_move": "Zn by 0.59 Å", "move_over_0.5_Å": "1 Zn", "bonds_broken": "2 Zn–O", "bonds_made": "1 Zn–O"}, "atoms_within_3.5_Å_xyz": "In 0.11 0.20 1.75; In -1.59 0.99 -0.37; In 1.56 -1.38 -1.70; O -2.02 -1.10 -1.47; O 1.91 0.77 -1.80; O 2.15 1.11 1.61; O 2.56 -1.43 0.14; Zn 2.28 1.93 -0.22; O -0.72 2.37 -1.80; O -1.63 -2.41 1.35; Zn 0.35 1.26 -3.05; O 0.57 -1.48 3.00; O 0.23 -0.77 -3.29; O 0.40 -3.17 -1.35; Zn 1.97 -2.33 1.70", "trapped_electrons'_Kohn–Sham_level_eV": {"r²SCAN": -0.97, "HSE06": -1.7, "DD-PBE0": -2.35, "HISS": -2.33, "HSE06, relaxed": -1.78}, "formation_energy_eV": {"r²SCAN": 2.3, "HSE06": 1.98, "DD-PBE0": 1.99, "HISS": 2.26, "HSE06, relaxed": 1.99}}], "level_(+2/0)_from_the_conduction_edge_eV": {"r²SCAN": -0.06, "HSE06": -0.25, "DD-PBE0": -0.54, "HISS": -0.6, "HSE06, relaxed": -0.28}, "that_level_with_the_lower_forms_one_hop_away_eV": {"r²SCAN": 0.08, "HSE06": -0.16, "DD-PBE0": -0.46, "HISS": -0.54, "HSE06, relaxed": -0.2}, "stable_charge_at_the_conduction_edge,_before_any_hop": {"r²SCAN": "0", "HSE06": "0", "DD-PBE0": "0", "HISS": "0", "HSE06, relaxed": "0"}, "those_methods_agree_on_it": true, "levels_with_every_charge_at_the_chosen_site_eV": {"(+2/+1)": {"r²SCAN": 0.7, "HSE06": 0.73, "DD-PBE0": 0.43, "HISS": 0.58, "HSE06, relaxed": 0.66}, "(+1/0)": {"r²SCAN": -0.81, "HSE06": -1.22, "DD-PBE0": -1.52, "HISS": -1.78, "HSE06, relaxed": -1.22}}, "correlation_energy_U_there,_the_second_electron's_level_less_the_first's_eV": {"r²SCAN": -1.51, "HSE06": -1.95, "DD-PBE0": -1.96, "HISS": -2.37, "HSE06, relaxed": -1.88}, "notes": ["At charge +1, the program warns of unconfirmed_state in HSE06, DD-PBE0, HISS and relaxed HSE06.", "In r²SCAN, the other charge is the stable one after that hop."], "note_on_the_runs": "A run of rough relaxations has up to four, with the time of all and the steps of the longest.", "run_times": ["rough r²SCAN relaxations of a search, in our DFT code, 28 runs (161 to 162 atoms): 50 to 720 s each on 8 vCPUs (AMD EPYC).", "relaxations with a learned potential, and not DFT, 2 runs (161 atoms): 9 s each on one shared H100.", "r²SCAN relaxation and single point, in our DFT code, 6 runs (161 to 162 atoms): 194 to 415 s each on 8 vCPUs (AMD EPYC).", "single points in HSE06, DD-PBE0, HISS, with the search for lower states, in our DFT code, 4 runs (161 to 162 atoms): 36 to 199 s each on one H200.", "HSE06 relaxation and single point, in our DFT code, 4 runs (161 to 162 atoms): 20 to 75 s each on one H200.", "rough r²SCAN relaxations of a search, in our DFT code (161 atoms): 292 s on 4 vCPUs (AMD EPYC).", "the molecule O₂ in each method, in our DFT code (2 atoms): 44 s on one H200.", "r²SCAN force constants by finite differences, in our DFT code (162 atoms): 216 s on 8 vCPUs (AMD EPYC).", "single points in r²SCAN, HSE06, DD-PBE0, HISS, with the search for lower states, in our DFT code (162 atoms): 122 s on one H200.", "single points in HSE06, with the search for lower states, in our DFT code (162 atoms): 38 s on one H200."]}